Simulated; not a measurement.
{"formula": "CuGeO3", "space_group": "Pmma", "property": "Raman spectrum", "method": {"name": "harmonic modes at Γ, from force constants by displacements in r²SCAN+rVV10, and Raman tensors by perturbation theory in PBEsol, with Placzek's formula for a powder's areas at 532 nm and 300 K, off resonance", "program": "Our DFT code, with our own scripts for the modes, their symmetries and their areas", "known_error": "In our tests on 11 magnets with a gap, ten of them with a U, half of 62 measured Raman lines were met within 1.2%, and nine in ten within 3.8%."}, "notes": ["Strongest means of largest area. Widths aren't calculated, and a narrow line may stand taller.", "At third order our DFT code takes a magnet only in a GGA without a U, whose gap is usually far too narrow, and the response may then be several times too large. So the lines' areas, the permittivity and any longitudinal frequency are unsettled, and nothing that rests on them counts as a value.", "Only a few kinds of bond are examined in naming a mode's motion, so it may also stretch others.", "Scattering by magnons is left out.", "The remaining notes are on the crystal's structure and ground state.", "Without a U, the gap in r²SCAN+rVV10 of a compound with moments on an open d shell can be several times too narrow.", "r²SCAN+rVV10 can choose the wrong magnetic order, or give one to a crystal that really has none."], "caution": "Some of these results are doubtful; see the notes after them.", "values": {"lines_allowed_by_symmetry": 12, "strongest_line_cm-1": null, "strongest_line_percent_of_area": null, "strongest_line_efficiency_1e-9_per_cm_per_sr": null, "total_efficiency_1e-9_per_cm_per_sr": null, "lines": [{"frequency_cm-1": 109, "symmetry": "B2g", "area_percent_of_strongest": null, "kinetic_energy_and_motion": "O 58%, Ge 42%"}, {"frequency_cm-1": 112, "symmetry": "B3g", "area_percent_of_strongest": null, "kinetic_energy_and_motion": "Ge 82%, O 18%"}, {"frequency_cm-1": 183, "symmetry": "Ag", "area_percent_of_strongest": null, "kinetic_energy_and_motion": "Ge 74%, O 26%"}, {"frequency_cm-1": 230, "symmetry": "B2g", "area_percent_of_strongest": null, "kinetic_energy_and_motion": "O 82%, Ge 18%"}, {"frequency_cm-1": 329, "symmetry": "Ag", "area_percent_of_strongest": null, "kinetic_energy_and_motion": "O 100%"}, {"frequency_cm-1": 386, "symmetry": "B1g", "area_percent_of_strongest": null, "kinetic_energy_and_motion": "O 100%"}, {"frequency_cm-1": 409, "symmetry": "B3g", "area_percent_of_strongest": null, "kinetic_energy_and_motion": "O 97%"}, {"frequency_cm-1": 418, "symmetry": "B2g", "area_percent_of_strongest": null, "kinetic_energy_and_motion": "O 74%, Ge 26%"}, {"frequency_cm-1": 587, "symmetry": "Ag", "area_percent_of_strongest": null, "kinetic_energy_and_motion": "O 80%, Ge 20%; stretches Ge–O"}, {"frequency_cm-1": 714, "symmetry": "B3g", "area_percent_of_strongest": null, "kinetic_energy_and_motion": "O 85%; stretches Ge–O"}, {"frequency_cm-1": 832, "symmetry": "Ag", "area_percent_of_strongest": null, "kinetic_energy_and_motion": "O 94%; stretches Ge–O"}, {"frequency_cm-1": 853, "symmetry": "B2g", "area_percent_of_strongest": null, "kinetic_energy_and_motion": "O 86%; stretches Ge–O"}], "optical_modes_by_where_symmetry_allows_them": {"Raman": "4Ag + B1g + 4B2g + 3B3g", "infrared": "5B1u + 3B2u + 5B3u", "neither Raman nor infrared": "2Au"}, "mean_electronic_permittivity_in_PBEsol": null}, "structure": {"cell": {"a": 8.23, "b": 2.947, "c": 4.819}, "sites": [["Cu", "2a", 0, 0, 0], ["Ge", "2f", 0.25, 0.5, 0.4337], ["O", "2e", 0.25, 0, 0.6403], ["O", "4j", 0.0776, 0.5, 0.2222]], "relaxed_in": "r²SCAN+rVV10", "starting_structure": "a measured one from the Crystallography Open Database"}, "measured": ["The measured highest Raman-active phonon that isn't an LO mode is 880 cm⁻¹, at room temperature, by Raman spectroscopy, on a powder (Meibohm et al., arXiv:0903.3901, 2009).", "A measured frequency includes anharmonicity, which a harmonic one leaves out, and a mode that the measurement doesn't see can lie higher."], "ground_state": {"method": "r²SCAN+rVV10", "program": "our DFT code", "energy_above_hull_meV_per_atom": 61, "magnetic_order": "antiferromagnetic"}, "notes_on_the_results": {"notes": ["By the unsettled areas, the line of largest area, at 832 cm⁻¹ and of symmetry Ag, has an efficiency of 6093 × 10⁻⁹ per cm and steradian, and 51% of the area of all the lines. Together, they have 12028 × 10⁻⁹ per cm and steradian.", "In the vibration at 832 cm⁻¹, with the largest move of an atom taken as 0.1 Å, the first-order changes of length include −0.01 to +0.11 Å for Ge–O (1.75 to 1.78 Å long, and changing most at 1.75) and −0.06 Å for Cu–O (1.93 Å long).", "With a least direct gap of only 0.93 eV in PBEsol, the Raman strengths are rough, and in our test a gap of 1.2 eV gave ZnO the wrong strongest line. They grow fast as a gap narrows, so any error in the gap shows in them, and a laser of 2.33 eV that is near the real gap, or above it, gives other strengths, by resonance.", "A separate calculation of its harmonic spectrum, by frozen waves, found no imaginary mode at its own wavevectors.", "The remaining notes are on the crystal's structure and ground state.", "An estimate puts this formula's other structure higher. It rests on a stored DFT result in VASP's r²SCAN+rVV10, shifted by a fit to the scale of our DFT code's r²SCAN+rVV10. Only the shift depends on a structure that a learned potential relaxed."]}, "run_times": {"this_property": ["Our DFT code, r²SCAN+rVV10 finite-difference Γ-point phonons with their ground state (20 atoms, 72 k-points, spin-polarised): 23 min on 16 vCPUs (AMD EPYC).", "Our DFT code, PBEsol single point, 2 runs (20 atoms, spin-polarised): 13 s (54 k-points) and 37 s (180 k-points) on 4 vCPUs (AMD EPYC).", "Our DFT code, PBEsol DFPT Raman tensors and χ⁽²⁾ with their ground state (20 atoms, 60 k-points, 192-point k-mesh for the field's response in a reduced basis, spin-polarised): 22 min on 16 vCPUs (AMD EPYC).", "Our DFT code, PBEsol single point with band energies, 3 runs (20 atoms, 180 k-points, spin-polarised): from 14 s (bands at 36 k-points) to 22 s (bands at 117 k-points) on 16 vCPUs (AMD EPYC), summing to 50 s.", "Together these used 12 vCPU-hours."]}}